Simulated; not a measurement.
{"formula": "Mg6Ga2Al", "space_group": "C2/m", "property": "plasma frequency and Fermi velocity", "method": {"name": "r²SCAN", "program": "The DFT code and BoltzTraP2 26.3.1", "known_error": "In our tests on 28 metals, its plasma frequencies missed the measured ones by 13% in the median and were mostly too high, most of all in the magnets Fe and FeSn, at 1.7 and 2.6 times the measured."}, "notes": ["BoltzTraP2 interpolated the bands from 7082 irreducible k-points. The sums over the Fermi surface are at 300 K, without spin–orbit coupling. The plasma frequency is Drude's, unscreened. All electrons are taken to have one mean free path λ, which isn't calculated. Correlations that make electrons heavier are left out."], "structure": {"cell": {"a": 9.648, "b": 4.285, "c": 9.069, "beta": 107.96}, "sites": [["Mg", "4i", -0.0036, 0, 0.3215], ["Mg", "4i", 0.332, 0, 0.1034], ["Mg", "4i", 0.3312, 0, 0.4445], ["Ga", "4i", 0.3357, 0, 0.7786], ["Al", "2a", 0, 0, 0]], "relaxed_in": "r²SCAN", "starting_structure": "a calculated one from the Alexandria database"}, "values": {"plasma_frequency_eV": 7.2, "rms_fermi_velocity_1e5_m_per_s": 10.5, "resistivity_times_mean_free_path_1e-16_ohm_m2": 10.5, "lowest_plasma_frequency_eV": 6.93, "highest_plasma_frequency_eV": 7.69, "resistivity_times_mean_free_path_along_best_axis_1e-16_ohm_m2": 9.32, "resistivity_times_mean_free_path_along_worst_axis_1e-16_ohm_m2": 11.4}, "ground_state": {"method": "r²SCAN", "program": "dft", "energy_above_hull_meV_per_atom": 77, "magnetic_order": "none"}, "notes_on_the_results": {"notes": ["The plasma frequency is 7.69 eV along b, 6.98 at 18° from the normal to the ab plane and 6.93 at 18° from a, with a root mean square of 7.20. On their own k-mesh, these sums have 0.35 states per eV and atom at the Fermi level.", "The resistivity times λ is 9.32 × 10⁻¹⁶ Ω m² along b, 11.0 at 4° from [101] and 11.4 at 8° from [10−1], with a harmonic mean of 10.5."]}, "run_times": {"this_property": ["r²SCAN single point with band energies, 11 runs (9 atoms, 240 k-points): from 8 s (bands at 134 k-points) to 43 s (bands at 2,563 k-points) on 16 vCPUs (AMD EPYC), summing to 3.7 min.", "BoltzTraP2, band interpolation and Boltzmann transport, 4 runs (9 atoms): from 15 s (7 bands, 352 irreducible k-points) to 50 s (7 bands, 2,563 irreducible k-points) on 4 vCPUs (AMD EPYC), summing to 1.7 min.", "BoltzTraP2, band interpolation and Boltzmann transport (9 atoms, 7 bands, 7,082 irreducible k-points): 3.3 min on 32 vCPUs (AMD EPYC).", "Together these used 2.9 vCPU-hours."]}}